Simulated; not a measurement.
{"formula": "La3CoO7", "space_group": "Cmcm", "property": "magnetic moments under pressure", "method": {"name": "r²SCAN+U (U = 2.3 eV on Co), from cells of slightly less and more volume with the shape and atoms relaxed, at 0 K", "program": "dft", "known_error": "In our tests of r²SCAN on three strongly magnetic metals, the net moment's fall with pressure was within 12% of the measured one in two of them, but three times too small in YFe₂, and in 29 crystals whose d ln m/d ln V was 1 or more, another meta-GGA found no magnetic order in half, and typically differed by a factor of two in the rest."}, "notes": ["The remaining notes are on the crystal's structure and ground state.", "r²SCAN+U can choose the wrong magnetic order, or give one to a crystal that really has none."], "caution": "Some of these results are doubtful; see the notes after them.", "structure": {"cell": {"a": 11.29, "b": 7.21, "c": 7.522}, "sites": [["La", "4a", 0, 0, 0], ["La", "8g", 0.2112, 0.3393, 0.25], ["Co", "4b", 0, 0.5, 0], ["O", "4c", 0, 0.4184, 0.25], ["O", "8g", 0.1304, 0.039, 0.25], ["O", "16h", 0.1189, 0.3261, 0.5428]], "relaxed_in": "r²SCAN+U (U = 2.3 eV on Co)", "starting_structure": "a guess, made by putting other elements into another crystal's structure, and relaxing or resizing it with learned potentials"}, "values": {"log_moment_slope_with_log_volume": 1.3, "hydrostatic_bulk_modulus_GPa": 107}, "ground_state": {"method": "r²SCAN+U", "program": "dft", "energy_above_hull_meV_per_atom": 124, "magnetic_order": "ferromagnetic", "kind_of_order_is_decided_in_this_method": false}, "notes_on_the_results": {"notes": ["With 2% less and more volume (steps of 0.02 in ln V), and the shape and atoms relaxed, in the same magnetic order, the pressure changes by +2.25 and −2.04 GPa, which is a bulk modulus of 107 GPa. Each 1% of volume changes a by 0.07%, b by 0.44% and c by 0.49%.", "The integral of the spin density's size, which is 0.25 μB per atom, changes by −2.48% when squeezed and by +2.72% when stretched, so d ln m/d ln V is 1.30. The net moment changes by −0.053 and +0.072 μB per formula unit.", "Its elastic constants didn't settle whether the structure is mechanically stable, and these results are for it with its symmetry kept.", "The remaining notes are on the crystal's structure and ground state.", "The magnetic order is undecided, since the lowest states are too close to rank with confidence.", "The crystal comes out as a metal with its U, which suits insulators: a U favours moments, and an order of charges or orbitals that would open a gap can be missed."]}, "run_times": {"this_property": ["r²SCAN+U relaxation in a fixed cell, 6 runs (22 atoms, 300 k-points, spin-polarised): from 33 s (2 steps) to 1.8 min (4 steps) on 16 vCPUs, summing to 6.4 min."]}}